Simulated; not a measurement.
{"title": "Re dissolved in WSi₂", "series": ["Guests in WSi₂, between the sites", "Guests in WSi₂, on the Si site", "Guests in WSi₂, on the W site", "Re in silicides, between the sites", "Re in silicides, on a metal's site", "Re in silicides, on a non-metal's site"], "method": "Plane-wave PAW DFT in our DFT code, in a neutral periodic cell of the ideal crystal, of fixed size, at 0 K, with no zero-point energy or spin–orbit coupling. The learned potential PET-OMat-S 1.0 proposed starting structures, and gives none of the values. r²SCAN relaxed them with quicker settings: a 2×2×2 k-mesh, a smearing of 0.2 eV, coarser grids, larger cores for a host's late metals, and plane waves that fade out around 390 eV. r²SCAN's energies are single points at those structures, on a 5×5×5 mesh (interpolated from a coarser one) with that cutoff at 450 eV and a search for lower electronic and magnetic states, and are extrapolated from a smearing of 0.1 eV to none. PBEsol, RPBE and optB86b-vdW gave single points on the coarse mesh, with spin only where r²SCAN has moments and with those structures stretched to each one's own lattice, and take r²SCAN's correction for the mesh.", "definitions": "A solution energy is that of putting one guest atom in the crystal, and is positive where that costs energy. The guest comes from hexagonal close-packed Re. A removed host atom goes to a reservoir at either of two limits. Each is where the host meets that pure element (body-centred cubic W; diamond-cubic Si) or, if that comes first, where the other element's vacancies cost nothing. Each method has its own limits, which are named as in r²SCAN. These are outer bounds, which ignore antisites, the host's other compounds and any that the guest would form. A relaxation volume is by how much the defect would swell the crystal at a fixed shape (which the bulk modulus also assumes), from the cell's pressure. The strain energy is roughly what that swelling would take off the solution energy, and hasn't been taken off. A route's highest saddle includes the making of any vacancy, and so is its activation energy in equilibrium, along its easiest direction. Routes and sites that aren't listed aren't compared, and may be lower.", "known_errors": "These solution energies haven't been checked against measurements. Interstitials' barriers in compounds haven't been checked against measurements. In compounds, activation energies were on average 51% off the measured ones, and 9 of 10 were too high. That misses our mark for the values. In tests, a final mesh 1.6 times as dense moved 9 solution energies by 0.03 eV on average (0.9% of their size, and 0.06 eV at most). Cells of twice the size moved 15 solution energies by 0.05 eV on average (1.4% of their size, and 0.19 eV at most). VASP in our DFT code's place moved 9 solution energies by 0.01 eV on average (0.3% of their size, and 0.03 eV at most).", "doubts": ["Some of these results are doubtful; see the notes after them."], "host": {"name": "WSi₂", "structure": "tetragonal MoSi₂ type", "space_group": "I4/mmm (139)", "r²SCAN lattice constants, Å": [3.212, 3.212, 7.804], "r²SCAN bulk modulus, GPa": 234, "supercell": "192 sites, at least 15.03 Å from their images", "formation energy, eV per atom": {"r²SCAN": -0.31, "PBEsol": -0.45, "RPBE": -0.3, "optB86b-vdW": -0.31}, "r²SCAN mean Bader charges, e": {"W": 0.09, "Si": -0.05}, "r²SCAN chemical potentials, in eV from the pure elements'": {"W-rich": {"W": 0.0, "Si": -0.47}, "Si-rich": {"W": -0.93, "Si": 0.0}}}, "sites": {"on the W site": {"solution energy, eV": {"against pure W": {"r²SCAN": 0.0, "PBEsol": 0.11, "RPBE": 0.1, "optB86b-vdW": 0.12}, "W-rich": {"r²SCAN": 0.0, "PBEsol": 0.11, "RPBE": 0.1, "optB86b-vdW": 0.12}, "Si-rich": {"r²SCAN": -0.93, "PBEsol": -1.23, "RPBE": -0.81, "optB86b-vdW": -0.81}}, "agreement": "r²SCAN, PBEsol, RPBE and optB86b-vdW put its value against pure W from 0.00 to 0.12 eV.", "in r²SCAN": {"guest's nearest atoms' distances, Å": {"Si": [2.62, 2.62, 2.62, 2.62, 2.62, 2.62, 2.62, 2.62, 2.62, 2.62], "W": [3.19, 3.19, 3.19, 3.19]}, "guest's Bader charge, e": -0.63, "guest's Bader volume, Å³": 17.2, "guest's moment, μB": 0.0, "relaxation volume, Å³": -1.6, "those distances in the perfect crystal, Å": {"Si": [2.61, 2.61, 2.61, 2.61, 2.61, 2.61, 2.61, 2.61, 2.61, 2.61], "W": [3.21, 3.21, 3.21, 3.21]}, "guest's distance from the site, Å": 0.0, "largest move of a host atom, Å": 0.02, "strain energy of the fixed cell, eV": 0.0, "atoms around the guest (x y z from it, Å)": "Si -1.61 -1.61 1.29; Si 1.61 -1.61 1.29; Si 1.61 1.61 -1.29; Si 1.61 -1.61 -1.29; Si -1.61 1.61 1.29; Si -1.61 -1.61 -1.29; Si 1.61 1.61 1.29; Si -1.61 1.61 -1.29; Si 0.00 0.00 2.62; Si 0.00 0.00 -2.62; W -3.19 0.00 0.00; W 0.00 -3.19 0.00; W 3.19 0.00 0.00; W 0.00 3.19 0.00"}}, "on the Si site": {"solution energy, eV": {"against pure Si": {"r²SCAN": 4.02, "PBEsol": 4.22, "RPBE": 3.77, "optB86b-vdW": 3.91}, "W-rich": {"r²SCAN": 3.55, "PBEsol": 3.55, "RPBE": 3.32, "optB86b-vdW": 3.45}, "Si-rich": {"r²SCAN": 4.02, "PBEsol": 4.22, "RPBE": 3.77, "optB86b-vdW": 3.91}}, "agreement": "r²SCAN, PBEsol, RPBE and optB86b-vdW put its value against pure Si from 3.77 to 4.22 eV, a spread of 11% of r²SCAN's value.", "in r²SCAN": {"guest's nearest atoms' distances, Å": {"W": [2.55, 2.67, 2.67, 2.67, 2.67], "Si": [2.63, 2.63, 2.63, 2.63, 2.64, 3.21, 3.21, 3.21, 3.21]}, "guest's Bader charge, e": -0.23, "guest's Bader volume, Å³": 15.5, "guest's moment, μB": 1.04, "relaxation volume, Å³": 7.1, "those distances in the perfect crystal, Å": {"Si": [2.58, 2.63, 2.63, 2.63, 2.63, 3.21, 3.21, 3.21, 3.21], "W": [2.61, 2.61, 2.61, 2.61, 2.61]}, "guest's distance from the site, Å": 0.07, "largest move of a host atom, Å": 0.03, "strain energy of the fixed cell, eV": 0.01, "atoms around the guest (x y z from it, Å)": "W 0.00 0.00 -2.55; Si 1.63 -1.63 -1.26; Si -1.63 1.63 -1.27; Si -1.63 -1.63 -1.27; Si 1.63 1.63 -1.27; Si 0.00 0.00 2.64; W -1.62 -1.62 1.37; W 1.62 1.62 1.37; W 1.62 -1.62 1.37; W -1.62 1.62 1.37; Si 0.00 -3.21 0.06; Si 3.21 0.00 0.06; Si -3.21 0.00 0.06; Si 0.00 3.21 0.06"}}, "added, as an interstitial": {"solution energy, eV": {"r²SCAN": 8.34, "PBEsol": 8.19, "RPBE": 7.65, "optB86b-vdW": 7.73}, "agreement": "r²SCAN, PBEsol, RPBE and optB86b-vdW put it from 7.65 to 8.34 eV, a spread of 8% of r²SCAN's value.", "in r²SCAN": {"form": "The guest lies off the sites, 1.05 Å from the nearest. Empty or shared site: Si (1.1 Å from the guest). An atom of Si (2.3 Å from the guest) lies off the sites, 2.19 Å from an atom of Si.", "guest's nearest atoms' distances, Å": {"Si": [2.3, 2.3, 2.34, 2.35, 2.82], "W": [2.53, 2.53, 2.76]}, "guest's moment, μB": 0.0, "relaxation volume, Å³": 27.5, "atoms around the guest (x y z from it, Å)": "Si -0.58 -1.88 1.18; Si -0.58 1.88 1.18; Si 2.31 0.00 0.35; Si -2.34 0.00 -0.26; W -0.65 -1.84 -1.60; W -0.65 1.85 -1.60; W 1.11 0.00 2.52; Si 0.94 0.00 -2.67; W -2.12 0.00 2.37; W 2.64 -1.65 -1.46; W 2.64 1.65 -1.46; Si 1.01 -3.29 -0.22; Si 1.01 3.29 -0.22", "strain energy of the fixed cell, eV": 0.21}}}, "compared": {"W-rich": {"lowest of these sites": {"r²SCAN": "W site", "PBEsol": "W site", "RPBE": "W site", "optB86b-vdW": "W site"}, "each route's highest saddle over the guest on its lowest site, eV": {"as an interstitial": {"r²SCAN": 9.69, "PBEsol": 9.45, "RPBE": 8.87, "optB86b-vdW": 8.94}, "by W vacancies": {"r²SCAN": 10.24, "PBEsol": 9.96, "RPBE": 9.25, "optB86b-vdW": 9.4}}, "lowest of these routes": {"r²SCAN": "as an interstitial", "PBEsol": "as an interstitial", "RPBE": "as an interstitial", "optB86b-vdW": "as an interstitial"}}, "Si-rich": {"lowest of these sites": {"r²SCAN": "W site", "PBEsol": "W site", "RPBE": "W site", "optB86b-vdW": "W site"}, "each route's highest saddle over the guest on its lowest site, eV": {"as an interstitial": {"r²SCAN": 10.62, "PBEsol": 10.78, "RPBE": 9.78, "optB86b-vdW": 9.87}, "by W vacancies": {"r²SCAN": 9.31, "PBEsol": 8.62, "RPBE": 8.34, "optB86b-vdW": 8.48}}, "lowest of these routes": {"r²SCAN": "by W vacancies", "PBEsol": "by W vacancies", "RPBE": "by W vacancies", "optB86b-vdW": "by W vacancies"}}}, "notes_on_the_results": {"doubts": ["The route as an interstitial has doubts, which its own record lists.", "The route by W vacancies has doubts, which its own record lists."]}, "run_times": ["r²SCAN relaxation of the perfect supercell, in our DFT code (192 atoms): 130 s on 16 vCPUs (AMD EPYC).", "r²SCAN single points at the full cutoff, on the fine mesh with a search for lower electronic states, and on the coarse mesh, in our DFT code (192 atoms): 738 s on 32 vCPUs (AMD EPYC).", "single points in PBEsol, RPBE, optB86b-vdW, in our DFT code (192 atoms): 273 s on 8 vCPUs (AMD EPYC).", "relaxations of a reference crystal or molecule in each functional, in our DFT code, 8 runs (1 to 8 atoms): 5 to 49 s each on 8 vCPUs (AMD EPYC).", "a search for single sites' forms with the learned potential PET-OMat-S 1.0, which only proposes structures, 2 runs (192 atoms): 46 to 77 s each on 4 vCPUs (Intel Xeon).", "r²SCAN relaxations of one site, in our DFT code, 2 runs (192 atoms): 355 to 497 s each on 8 vCPUs (AMD EPYC).", "r²SCAN single points at the full cutoff, on the fine mesh with a search for lower electronic states, and on the coarse mesh, in our DFT code, 6 runs (192 to 193 atoms): 45 to 91 s each on one H100.", "single points in PBEsol, RPBE, optB86b-vdW, in our DFT code, 3 runs (192 to 193 atoms): 16 to 39 s each on one H100.", "a search for forms and paths with the learned potential PET-OMat-S 1.0, which only proposes structures, 2 runs (193 atoms): 878 to 1,253 s each on 8 vCPUs (Intel Xeon).", "a stretch of the search for the lowest path, which is many r²SCAN relaxations and elastic bands, in our DFT code (193 atoms): 1,422 s on one H100."]}